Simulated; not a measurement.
{"formula": "MoTe2", "space_group": "R3m", "property": "point defect", "of": {"defect": "Ta on Mo's site"}, "method": {"name": "r²SCAN+rVV10 supercell at one k-point, searched from several starting structures in PBEsol, corrected for its size, and set against HSE06's band edges", "program": "VASP 6.6.1, with our DFT code for the band edges and the permittivity, and pydefect 0.10.1 for the correction", "known_error": "Twenty-four acceptors' levels were 0.26 eV from measured ones on average, and mostly too deep; formation energies were 0.5 eV off for Schottky and Frenkel pairs, nearly all in halides, and a like calculation of neutral oxygen vacancies was 0.8 eV off."}, "notes": ["Charges from +1 to −1 were calculated, in a supercell of 48 atoms whose images lie 10.8 Å apart. There, at one mean-value k-point, away from Γ, VASP relaxed seven defect structures with PBEsol, and then, with r²SCAN+rVV10, the best at each charge that the defect held. A relaxation stops, often at its first step in the second functional, once it is predicted to gain under 4 meV more in the first or 8 meV in the second, and that gain is counted. One that runs out of steps may have up to 50 meV left. The size correction (after Kumagai and Oba) uses a static permittivity of 9 to 20 by axis.", "Where Ta has a partly filled d or f shell, its levels are less sure, since r²SCAN misplaces such a shell.", "Only the nearest neighbours are listed, so longer bonds may be left out.", "The remaining notes are on the crystal's structure and ground state.", "Without spin–orbit coupling, a narrow gap in r²SCAN+rVV10 of a compound of Sb, Te, Hg or Tl can be too wide as well as too narrow."], "values": {"host_band_gap_eV": 1.25, "stable_charges": [0, -1], "transition_levels": [{"charges": "0/-1", "above_valence_band_eV": 0.08, "below_conduction_band_eV": 1.17, "kind": "shallow acceptor"}], "formation_energy_with_fermi_level_at_valence_band_top_eV": {"0": 0.36, "-1": 0.44}, "formation_energy_with_fermi_level_in_mid_gap_eV": -0.19, "growth_for_these_energies": {"favours_the_defect": "most", "chemical_potentials_from_elements_at_0_K_eV": {"Ta": -0.6, "Mo": -0.23}, "in_equilibrium_with": ["solid TaTe₂ from the Materials Project"]}}, "structure": {"cell": {"a": 3.546, "c": 21.336}, "sites": [["Mo", "3a", 0, 0, 0], ["Te", "3a", 0, 0, 0.2494], ["Te", "3a", 0, 0, 0.4174]], "relaxed_in": "r²SCAN+rVV10", "starting_structure": "a calculated one from the Alexandria database"}, "ground_state": {"method": "r²SCAN+rVV10", "program": "our DFT code", "energy_above_hull_meV_per_atom": 0, "magnetic_order": "none"}, "notes_on_the_results": {"notes": ["Aligned by the mean electrostatic potential, HSE06's valence-band top lies 0.22 eV below r²SCAN+rVV10's, and its conduction-band bottom 0.12 eV above r²SCAN+rVV10's, whose gap is 0.91 eV with the supercell's settings. These values leave out spin–orbit coupling, which narrows the ground state's gap by 0.02 eV. Unless it is said below, a deep level stays put while those edges move, so its depth changes by that edge's shift.", "The level (0/−1) is shallow: no deeper state of its hole was found by a search that began in PBEsol, and a hydrogen-like model with a calculated band mass of 1.4 free-electron masses binds it by roughly 0.078 eV.", "At a charge of −1, it has 6 Te at 2.77 Å, where Mo had 6 Te at 2.72 Å.", "With the Fermi level less than 0.81 eV below the conduction-band bottom its energy is below zero, so it would form until it had pushed the Fermi level back."]}, "run_times": {"this_property": ["Our DFT code, r²SCAN single point, 2 runs (3 atoms): 6 s (196 k-points) and 7 s (578 k-points) on 4 vCPUs (AMD EPYC).", "Our DFT code, r²SCAN single point with band energies, 3 runs (3 atoms): from 7 s (196 k-points, bands at 95 k-points) to 7 s (256 k-points, bands at 4 k-points) on 4 vCPUs (AMD EPYC), summing to 21 s.", "Our DFT code, HSE06 single point with band energies (3 atoms, 256 k-points, bands at 4 k-points): 49 s on 16 vCPUs (AMD EPYC).", "Our DFT code, r²SCAN DFPT Γ-point phonons, permittivity and Born charges with their ground state (3 atoms, 338 k-points, further k-points of its own for the field's response): 42 s on 4 vCPUs (AMD EPYC).", "pydefect, finite-size charge corrections, 7 runs: 2 to 5 s each on 4 vCPUs (AMD EPYC), summing to 25 s.", "Its runs, timed or not, include those on the perfect crystal, and any on an element, but not those behind its hull of competing phases."]}}